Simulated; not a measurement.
{"formula": "BiTe2", "space_group": "C2/m", "property": "Seebeck coefficient against doping and temperature", "of": {"carriers": "holes"}, "method": {"name": "Boltzmann equation at a constant relaxation time, on r²SCAN's bands with spin–orbit coupling and without rVV10", "program": "The DFT code and BoltzTraP2 26.3.1", "known_error": "In our tests on six undoped semimetals at 300 K, it had the wrong sign in four, and missed the measured coefficients by 9 to 177 μV/K. In later tests with the DFT code on ScAs and WSi₂, whose bands overlap by over 1 eV, it had the right signs, and missed their small coefficients by up to 7 μV/K. In our tests on 18 doped crystals with gaps under 1 eV in r²SCAN, it missed 76 measured coefficients by 24 μV/K in the median, and nine in ten by under 100. Our checks add no k-points between the lines that a note describes, so a value can occasionally be off by several times what they show, above all where many bands cross near an edge, as in a supercell."}, "notes": ["Each mass is that of one parabolic band with as many holes and the same conductivity or Seebeck coefficient. Those are of the holes alone, and count the undoped crystal's own among them.", "The values without an axis are for grains of all orientations side by side. In so low a symmetry the axes are the conductivity's principal ones, which are found anew at each doping and temperature.", "While one sign of carrier conducts, the coefficient depends on how the relaxation time changes with energy, and not on its length. The second set of values has scattering in proportion to the density of states, which in doped crystals missed measurements by more, nearly always falling short, and sometimes had the wrong sign.", "Doping only moves the Fermi level in the static crystal's bands, which is crude at 10²¹ per cm³. Phonon drag and polarons are left out, and whether the crystal can be so doped or so heated isn't calculated.", "The remaining notes are on the crystal's structure and ground state.", "Without spin–orbit coupling, the gap in r²SCAN+rVV10 of a compound of Pb, Bi or Po can be far wider than the real one, as it is in PbTe and Bi₂Te₃.", "With spin–orbit coupling a gap in r²SCAN+rVV10 is usually too narrow, so it needn't be nearer the real one than the gap without."], "caution": "Some of these results are doubtful; see the notes after them.", "values": {"net_doping_per_cm3": [1e+18, 1e+19, 1e+20, 1e+21], "seebeck_coefficient_microvolt_per_K": {"300 K": [66, 171, 97, 41], "600 K": [4, 102, 173, 73], "900 K": [16, 43, 176, 97]}, "seebeck_coefficient_with_scattering_by_density_of_states_microvolt_per_K": {"300 K": [-68, 60, 5, -1], "600 K": [-54, -38, 22, 2], "900 K": [-33, -32, -5, 5]}, "seebeck_coefficient_by_axis_microvolt_per_K": {"best conducting": {"300 K": [8, 161, 96, 46], "600 K": [-40, 53, 163, 79], "900 K": [-18, 6, 149, 103]}, "second": {"300 K": [173, 182, 99, 33], "600 K": [95, 179, 182, 63], "900 K": [91, 117, 206, 88]}, "third": {"300 K": [76, 177, 90, 58], "600 K": [-45, 73, 188, 92], "900 K": [-80, -46, 165, 115]}}, "conductivity_over_relaxation_time_1e18_per_ohm_m_s": {"300 K": [0.46, 1.4, 9.1, 53], "600 K": [2.0, 2.1, 8.0, 48], "900 K": [4.8, 4.8, 7.7, 43]}, "conductivity_over_relaxation_time_by_axis_1e18_per_ohm_m_s": {"best conducting": {"300 K": [0.85, 2.2, 13, 78], "600 K": [3.6, 3.6, 12, 71], "900 K": [8.0, 7.9, 11, 63]}, "second": {"300 K": [0.45, 1.8, 12, 68], "600 K": [1.9, 2.4, 11, 62], "900 K": [5.2, 5.4, 10, 54]}, "third": {"300 K": [0.078, 0.25, 1.6, 13], "600 K": [0.39, 0.41, 1.5, 12], "900 K": [1.2, 1.2, 1.6, 10]}}, "undoped_seebeck_coefficient_microvolt_per_K": {"300 K": -20, "600 K": -8, "900 K": 13}, "undoped_seebeck_coefficient_with_scattering_by_density_of_states_microvolt_per_K": {"300 K": -94, "600 K": -54, "900 K": -33}, "undoped_seebeck_coefficient_by_axis_microvolt_per_K": {"best conducting": {"300 K": -71, "600 K": -50, "900 K": -21}, "second": {"300 K": 100, "600 K": 83, "900 K": 87}, "third": {"300 K": -10, "600 K": -59, "900 K": -83}}, "undoped_conductivity_over_relaxation_time_1e18_per_ohm_m_s": {"300 K": 0.45, "600 K": 2.0, "900 K": 4.8}, "undoped_conductivity_over_relaxation_time_by_axis_1e18_per_ohm_m_s": {"best conducting": {"300 K": 0.9, "600 K": 3.6, "900 K": 8.0}, "second": {"300 K": 0.38, "600 K": 1.9, "900 K": 5.2}, "third": {"300 K": 0.076, "600 K": 0.4, "900 K": 1.2}}, "undoped_carriers_of_each_sign_per_cm3": {"300 K": 1.1e+18, "600 K": 8.6e+18, "900 K": 3.3e+19}, "fermi_level_below_the_valence_band_top_eV": {"300 K": [-0.02, 0.03, 0.14, 0.33], "600 K": [-0.05, -0.02, 0.1, 0.32], "900 K": [-0.05, -0.04, 0.05, 0.29]}, "conductivity_mass_in_electron_masses": {"300 K": [0.19, 0.21, 0.31, 0.53], "600 K": [0.29, 0.3, 0.36, 0.59], "900 K": [0.41, 0.41, 0.44, 0.66]}, "seebeck_mass_in_electron_masses": {"300 K": [0.35, 0.39, 0.75, 1.4], "600 K": [0.63, 0.65, 0.87, 1.3], "900 K": [0.91, 0.92, 0.99, 1.2]}, "highest_power_factor_over_relaxation_time_1e10_W_per_m_K2_s": {"300 K": 11, "600 K": 33, "900 K": 48}, "doping_at_that_power_factor_per_cm3": {"300 K": 5e+20, "600 K": 4e+20, "900 K": 5e+20}, "seebeck_coefficient_at_that_power_factor_microvolt_per_K": {"300 K": 58, "600 K": 115, "900 K": 138}, "with_a_coefficient_of_at_least_100_microvolt_per_K": {"highest_power_factor_over_relaxation_time_1e10_W_per_m_K2_s": {"300 K": 8.1}, "doping_at_that_power_factor_per_cm3": {"300 K": 9e+19}, "seebeck_coefficient_at_that_power_factor_microvolt_per_K": {"300 K": 100}}, "gap_of_these_bands_eV": 0.04}, "structure": {"cell": {"a": 18.362, "b": 4.422, "c": 13.193, "beta": 128.14}, "sites": [["Bi", "4i", 0.1164, 0, 0.4045], ["Bi", "4i", 0.1969, 0, 0.0854], ["Te", "4i", 0.1542, 0, 0.8325], ["Te", "4i", 0.2954, 0, 0.6616], ["Te", "4i", 0.4082, 0, 0.4494], ["Te", "4i", 0.4624, 0, 0.0645]], "relaxed_in": "r²SCAN+rVV10", "starting_structure": "a guess, made by putting other elements into another crystal's structure, and relaxing or resizing it with learned potentials"}, "ground_state": {"method": "r²SCAN+rVV10", "program": "dft", "energy_above_hull_meV_per_atom": 47, "magnetic_order": "none"}, "notes_on_the_results": {"notes": ["The undoped crystal's own electrons and holes change the coefficient by 10 μV/K or more up to 10¹⁹ per cm³ at 300 K, up to 10¹⁹ at 600 K and up to 10²⁰ at 900 K, and the second set's often at heavier doping and lower temperature too. Those values hang on the gap, and on giving electrons and holes the same relaxation time. r²SCAN usually makes a gap too narrow. HSE06 gives these bands a gap of 0.15 eV.", "The bands have a gap of 0.04 eV, against a gap of 0.51 eV without spin–orbit coupling. A narrow gap or an overlap can change much with the method, and these results with it.", "Within 0.3 eV of their top, the valence bands have maxima at a point near k = (0.99, 0.25, −0.5) (2 valleys), at Γ (one valley, 0.14 eV lower), at the zone-boundary point k = (1, 0, 0) (one valley, 0.26 eV lower), at a point near k = (1, 0.24, −0.5) (2 valleys, 0.26 eV lower) and further off at other points. Here k is in the reciprocal axes of the conventional cell. Valleys with a barrier of under 15 meV between them count as one. Where two bands cross, the interpolation can make the crossing look like a valley.", "The sums count the calculated bands' states within 1.2 eV of the band edges, with BoltzTraP2's limit on the Fermi function's argument (fd._FD_XMAX) set to 60. For the second set, our script finds the mean squared velocity at each energy in bins of 0.005 meV, on up to eight randomly shifted k-meshes.", "BoltzTraP2 interpolated the bands from 1,724 k-points that symmetry leaves distinct, and misses further points near the edges by about 1 meV. The crystal's lattice planes lie up to 10.4 Å apart, so each k-point near a band edge was put on a line of 16 across the zone, at right angles to those planes. As a check, the sums were repeated with lines of half as many, and with a Fourier series that is smoother from one line to the next, and on a coarser mesh of the interpolated bands, each time with other random shifts. That changes the given tables of Seebeck coefficients and conductivities by 2% or less, with a coefficient's size taken as at least 86 μV/K and at most 500.", "The undoped values hang on the gap, and the coefficient above all on the assumption that electrons and holes have the same relaxation time. At 900 K the two sets disagree even in its sign, so the bands alone don't settle it.", "The highest power factor is sought among the dopings of 10¹⁷ to 10²¹ per cm³ that give the coefficient the carriers' own sign, and leave the Fermi level within 0.5 eV of the gap. At 300 K its coefficient is under 100 μV/K in size, so the carriers' own conduction of heat would leave a poor thermoelectric.", "The remaining notes are on the crystal's structure and ground state.", "Learned potentials relaxed some other structures of this formula and put them higher, and DFT didn't calculate them, so one may still be lower."]}, "run_times": {"this_property": ["r²SCAN single point, 2 runs (12 atoms): 9 s (24 k-points) and 17 s (96 k-points) on 4 vCPUs (AMD EPYC).", "r²SCAN single point with band energies, 4 runs (12 atoms, 60 k-points): from 11 s (bands at 45 k-points) to 18 s (bands at 115 k-points) on 16 vCPUs (AMD EPYC), summing to 54 s.", "r²SCAN single point with band energies, 2 runs (12 atoms, 60 k-points, bands at 15 k-points): 14 to 15 s each on 4 vCPUs (AMD EPYC).", "r²SCAN+SOC single point with band energies, 4 runs (12 atoms, 48 k-points): from 43 s (bands at 34 k-points) to 2.0 min (bands at 188 k-points) on 16 vCPUs (AMD EPYC), summing to 6.3 min.", "r²SCAN+SOC single point with band energies, 6 runs (12 atoms, 48 k-points): from 4.2 min to 19 min (both of those: bands at 211 k-points) on 16 vCPUs (Intel Xeon), summing to 44 min.", "BoltzTraP2, band interpolation and Boltzmann transport, 4 runs (12 atoms, 11 bands): from 39 s (1,137 irreducible k-points) to 71 s (1,724 irreducible k-points) on 4 vCPUs (AMD EPYC), summing to 3.6 min.", "BoltzTraP2, band interpolation and search for valleys (12 atoms, 11 bands, 466 irreducible k-points): 11 s on 4 vCPUs (Intel Xeon).", "Together these used 14 vCPU-hours."]}}